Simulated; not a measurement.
{"formula": "Ag4Hg3Sn2Se9", "space_group": "P1", "property": "infrared spectrum", "method": {"name": "r²SCAN+rVV10, from the harmonic vibrations at Γ and the Born charges, with the response to a field in r²SCAN", "program": "dft", "known_error": "In our tests of r²SCAN on 200 measured infrared and Raman lines of 41 crystals, half of the frequencies were within 1.6% and nine in ten within 7%, soft ones worst, but no intensity was compared with a measurement."}, "notes": ["By symmetry, the optical modes are 51A, seen in both Raman and infrared spectra.", "Only a few kinds of bond are examined in naming a mode's motion, so it may also stretch others.", "The lines are at their harmonic, transverse frequencies. Stability away from Γ wasn't calculated. Intensities are areas, averaged over directions and for a mole of the formula as it's written. A relative one has the largest as 100. Only the main shares of the kinetic energy are given.", "The values leave out spin–orbit coupling.", "The remaining notes are on the crystal's structure and ground state.", "r²SCAN+rVV10 puts Cu's and Ag's filled d levels too high, so such a compound's gap is typically 0.6 to 1.1 eV too narrow, and can close."], "caution": "Some of these results are doubtful; see the notes after them.", "structure": {"cell": {"a": 7.378, "b": 7.234, "c": 10.409, "alpha": 93.43, "beta": 89.21, "gamma": 119.06}, "sites": [["Ag", "1a", 0, 0, 0], ["Ag", "1a", 0.0659, 0.6698, 0.2767], ["Ag", "1a", 0.0318, 0.348, 0.6717], ["Ag", "1a", 0.3008, 0.6136, -0.1065], ["Hg", "1a", 0.3139, 0.4265, 0.3386], ["Hg", "1a", 0.8131, 0.8084, 0.5416], ["Hg", "1a", 0.6887, 0.0466, 0.2542], ["Sn", "1a", 0.3714, 1.0151, 0.6146], ["Sn", "1a", 0.6569, 0.3387, -0.0367], ["Se", "1a", -0.0422, 0.3379, 0.4113], ["Se", "1a", 0.0542, 0.0065, 0.729], ["Se", "1a", 0.4078, 0.6944, 0.658], ["Se", "1a", 0.3436, 1.0438, 0.3731], ["Se", "1a", 0.3401, 0.3562, 0.0456], ["Se", "1a", 0.6812, 0.366, 0.7123], ["Se", "1a", 0.6359, -0.0166, 0.0061], ["Se", "1a", 0.6955, 0.6849, 0.3146], ["Se", "1a", 1.0104, 0.649, 0.0267]], "relaxed_in": "r²SCAN+rVV10", "starting_structure": "a calculated one from the Materials Project"}, "values": {"infrared_active_lines": 51, "strongest_line_cm-1": 235, "its_intensity_km_per_mol": 170, "total_intensity_km_per_mol": 2190, "highest_polar_longitudinal_frequency_cm-1": 241, "lines": [{"frequency_cm-1": 17, "symmetry": "A", "relative_intensity": 2, "raman_active": true, "kinetic_energy": "Hg 58%, Ag 20%, Se 19%"}, {"frequency_cm-1": 20, "symmetry": "A", "relative_intensity": 3, "raman_active": true, "kinetic_energy": "Hg 41%, Se 27%, Ag 26%"}, {"frequency_cm-1": 23, "symmetry": "A", "relative_intensity": 3, "raman_active": true, "kinetic_energy": "Hg 70%, Se 18%"}, {"frequency_cm-1": 24, "symmetry": "A", "relative_intensity": 6, "raman_active": true, "kinetic_energy": "Hg 44%, Se 24%, Ag 24%"}, {"frequency_cm-1": 25, "symmetry": "A", "relative_intensity": 1, "raman_active": true, "kinetic_energy": "Hg 38%, Ag 37%, Se 22%"}, {"frequency_cm-1": 29, "symmetry": "A", "relative_intensity": 2, "raman_active": true, "kinetic_energy": "Ag 43%, Hg 33%, Se 22%"}, {"frequency_cm-1": 31, "symmetry": "A", "relative_intensity": 2, "raman_active": true, "kinetic_energy": "Ag 34%, Hg 33%, Se 24%"}, {"frequency_cm-1": 33, "symmetry": "A", "relative_intensity": 3, "raman_active": true, "kinetic_energy": "Hg 45%, Ag 31%, Se 20%"}, {"frequency_cm-1": 37, "symmetry": "A", "relative_intensity": 9, "raman_active": true, "kinetic_energy": "Hg 34%, Ag 30%, Se 26%"}, {"frequency_cm-1": 39, "symmetry": "A", "relative_intensity": 2, "raman_active": true, "kinetic_energy": "Ag 50%, Se 23%, Hg 22%"}, {"frequency_cm-1": 44, "symmetry": "A", "relative_intensity": 5, "raman_active": true, "kinetic_energy": "Ag 43%, Se 27%, Hg 18%"}, {"frequency_cm-1": 46, "symmetry": "A", "relative_intensity": 1, "raman_active": true, "kinetic_energy": "Hg 64%, Ag 17%"}, {"frequency_cm-1": 51, "symmetry": "A", "relative_intensity": 2, "raman_active": true, "kinetic_energy": "Ag 55%, Se 21%"}, {"frequency_cm-1": 52, "symmetry": "A", "relative_intensity": 0, "raman_active": true, "kinetic_energy": "Ag 42%, Se 23%, Hg 23%"}, {"frequency_cm-1": 53, "symmetry": "A", "relative_intensity": 8, "raman_active": true, "kinetic_energy": "Ag 45%, Hg 25%, Se 19%"}, {"frequency_cm-1": 59, "symmetry": "A", "relative_intensity": 0, "raman_active": true, "kinetic_energy": "Ag 48%, Se 23%, Sn 21%"}, {"frequency_cm-1": 68, "symmetry": "A", "relative_intensity": 15, "raman_active": true, "kinetic_energy": "Ag 41%, Hg 31%, Se 18%"}, {"frequency_cm-1": 73, "symmetry": "A", "relative_intensity": 20, "raman_active": true, "kinetic_energy": "Ag 41%, Se 30%, Sn 18%"}, {"frequency_cm-1": 76, "symmetry": "A", "relative_intensity": 12, "raman_active": true, "kinetic_energy": "Se 35%, Ag 26%, Sn 22%"}, {"frequency_cm-1": 78, "symmetry": "A", "relative_intensity": 22, "raman_active": true, "kinetic_energy": "Ag 46%, Se 31%"}, {"frequency_cm-1": 82, "symmetry": "A", "relative_intensity": 6, "raman_active": true, "kinetic_energy": "Ag 39%, Se 30%, Sn 17%"}, {"frequency_cm-1": 86, "symmetry": "A", "relative_intensity": 9, "raman_active": true, "kinetic_energy": "Ag 56%, Se 24%, Sn 16%"}, {"frequency_cm-1": 87, "symmetry": "A", "relative_intensity": 13, "raman_active": true, "kinetic_energy": "Se 40%, Ag 28%, Sn 24%"}, {"frequency_cm-1": 102, "symmetry": "A", "relative_intensity": 6, "raman_active": true, "kinetic_energy": "Ag 39%, Se 34%, Sn 22%"}, {"frequency_cm-1": 113, "symmetry": "A", "relative_intensity": 9, "raman_active": true, "kinetic_energy": "Se 84%"}, {"frequency_cm-1": 118, "symmetry": "A", "relative_intensity": 64, "raman_active": true, "kinetic_energy": "Se 74%", "motion": "stretches Hg–Se"}, {"frequency_cm-1": 126, "symmetry": "A", "relative_intensity": 16, "raman_active": true, "kinetic_energy": "Se 74%, Ag 22%"}, {"frequency_cm-1": 130, "symmetry": "A", "relative_intensity": 33, "raman_active": true, "kinetic_energy": "Se 83%"}, {"frequency_cm-1": 133, "symmetry": "A", "relative_intensity": 72, "raman_active": true, "kinetic_energy": "Se 80%"}, {"frequency_cm-1": 136, "symmetry": "A", "relative_intensity": 18, "raman_active": true, "kinetic_energy": "Se 80%, Ag 17%"}, {"frequency_cm-1": 140, "symmetry": "A", "relative_intensity": 55, "raman_active": true, "kinetic_energy": "Se 65%, Ag 29%"}, {"frequency_cm-1": 144, "symmetry": "A", "relative_intensity": 7, "raman_active": true, "kinetic_energy": "Se 89%"}, {"frequency_cm-1": 154, "symmetry": "A", "relative_intensity": 7, "raman_active": true, "kinetic_energy": "Se 79%, Ag 17%"}, {"frequency_cm-1": 156, "symmetry": "A", "relative_intensity": 12, "raman_active": true, "kinetic_energy": "Se 77%, Ag 20%"}, {"frequency_cm-1": 160, "symmetry": "A", "relative_intensity": 22, "raman_active": true, "kinetic_energy": "Se 70%, Ag 28%"}, {"frequency_cm-1": 165, "symmetry": "A", "relative_intensity": 33, "raman_active": true, "kinetic_energy": "Se 80%, Ag 17%"}, {"frequency_cm-1": 165, "symmetry": "A", "relative_intensity": 28, "raman_active": true, "kinetic_energy": "Se 74%, Ag 21%"}, {"frequency_cm-1": 172, "symmetry": "A", "relative_intensity": 30, "raman_active": true, "kinetic_energy": "Se 84%"}, {"frequency_cm-1": 173, "symmetry": "A", "relative_intensity": 88, "raman_active": true, "kinetic_energy": "Se 81%"}, {"frequency_cm-1": 179, "symmetry": "A", "relative_intensity": 37, "raman_active": true, "kinetic_energy": "Se 86%"}, {"frequency_cm-1": 182, "symmetry": "A", "relative_intensity": 2, "raman_active": true, "kinetic_energy": "Se 96%"}, {"frequency_cm-1": 188, "symmetry": "A", "relative_intensity": 6, "raman_active": true, "kinetic_energy": "Se 84%"}, {"frequency_cm-1": 199, "symmetry": "A", "relative_intensity": 85, "raman_active": true, "kinetic_energy": "Se 80%", "motion": "stretches Hg–Se"}, {"frequency_cm-1": 202, "symmetry": "A", "relative_intensity": 53, "raman_active": true, "kinetic_energy": "Se 71%, Sn 23%", "motion": "stretches Sn–Se"}, {"frequency_cm-1": 210, "symmetry": "A", "relative_intensity": 50, "raman_active": true, "kinetic_energy": "Se 60%, Sn 39%", "motion": "stretches Sn–Se"}, {"frequency_cm-1": 220, "symmetry": "A", "relative_intensity": 32, "raman_active": true, "kinetic_energy": "Se 58%, Sn 30%", "motion": "stretches Sn–Se and Hg–Se"}, {"frequency_cm-1": 223, "symmetry": "A", "relative_intensity": 86, "raman_active": true, "kinetic_energy": "Se 64%, Hg 25%", "motion": "stretches Hg–Se"}, {"frequency_cm-1": 228, "symmetry": "A", "relative_intensity": 55, "raman_active": true, "kinetic_energy": "Se 57%, Sn 42%", "motion": "stretches Sn–Se"}, {"frequency_cm-1": 231, "symmetry": "A", "relative_intensity": 71, "raman_active": true, "kinetic_energy": "Se 55%, Sn 41%", "motion": "stretches Sn–Se"}, {"frequency_cm-1": 234, "symmetry": "A", "relative_intensity": 61, "raman_active": true, "kinetic_energy": "Se 58%, Sn 24%, Hg 18%", "motion": "stretches Hg–Se and Sn–Se"}, {"frequency_cm-1": 235, "symmetry": "A", "relative_intensity": 100, "raman_active": true, "kinetic_energy": "Se 56%, Sn 34%", "motion": "stretches Sn–Se"}]}, "ground_state": {"method": "r²SCAN+rVV10", "program": "dft", "energy_above_hull_meV_per_atom": 28, "magnetic_order": "none"}, "notes_on_the_results": {"notes": ["The second strongest line, at 173 cm⁻¹, is 88% as strong as the strongest, so a small error could make them change places.", "The Born charges, as means over directions and each element's atoms, are 1.15 for Ag, 2.27 for Hg, 2.96 for Sn and −1.93 for Se. A line's dipole needn't follow from the mean Born charges, since their principal values run from 0.65 to 1.40 for Ag, from 1.02 to 2.90 for Hg and from −3.12 to −0.83 for Se.", "The lowest vibration at Γ, at 17 cm⁻¹, is too near zero to tell whether the crystal would distort.", "The remaining notes are on the crystal's structure and ground state.", "The crystal's relaxation moved far from the starting structure."]}, "run_times": {"this_property": ["r²SCAN+rVV10 finite-difference Γ-point phonons with their ground state (18 atoms, 90 k-points): 47 min on 16 vCPUs (AMD EPYC).", "r²SCAN+rVV10 finite-difference Γ-point phonons with their ground state (18 atoms, 320 k-points): 4.2 min on one H100 GPU.", "r²SCAN DFPT permittivity and Born charges with their ground state (18 atoms, 90 k-points, further k-points of its own for the field's response): 12 min on 16 vCPUs (AMD EPYC).", "Together these used 16 vCPU-hours and 4.2 min of an H100."]}}